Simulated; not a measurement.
{"formula": "CrAu4", "space_group": "I4/m", "property": "core-level shift in X-ray photoemission", "of": {"line": "Au 4f", "reference": "gold, in space group 225"}, "method": {"name": "r²SCAN without spin–orbit coupling, with a core electron lifted to the Fermi level on one atom in a supercell of 40 atoms, and the valence electrons relaxed (ΔSCF). Our own script subtracts the reference crystal's result", "program": "VASP 6.6.1", "known_error": "Our only tests on magnets were ten lines of Fe, Co, Ni, NiO, Co₃Sn₂S₂, CuBi₂O₄ and VN (to which r²SCAN gives moments), of which divalent Cu's lay 1.5 eV below the measured one, and the others from 0.7 below to 0.4 above, while in ionic oxides without moments most lines were about 1 eV too high."}, "notes": ["A positive shift is a higher binding energy than the reference's. The initial-state part is from the level's depth in the ground state, and the screening part is positive where the hole is screened less well than in the reference. Satellites, vibrations and surfaces are left out.", "The level's depth is from the crystal's own cell, and the screening part from two runs of the supercell with the same settings, with the hole and without. There the hole's atom is a species of its own, and the others may have softer PAW files.", "The reference was calculated at its measured structure.", "The remaining notes are on the crystal's structure and ground state.", "r²SCAN can give a metal moments that are too large, or that the real one lacks, and can choose the wrong order."], "structure": {"cell": {"a": 6.443, "c": 4.108}, "sites": [["Cr", "2a", 0, 0, 0], ["Au", "8h", 0.203, 0.3969, 0]], "relaxed_in": "r²SCAN", "starting_structure": "a calculated one from the Materials Project"}, "values": {"binding_energy_from_the_fermi_level_eV": 84.15, "binding_energy_shift_eV": 0.15, "initial_state_part_eV": 0.11, "screening_part_eV": 0.04, "counted_from": "the Fermi level", "reference_counted_from": "the Fermi level"}, "ground_state": {"method": "r²SCAN", "program": "our DFT code", "energy_above_hull_meV_per_atom": 0, "magnetic_order": "antiferromagnetic"}, "notes_on_the_results": {"notes": ["The spins were started in the crystal's antiferromagnetic order. The reference, gold, is calculated with no moments allowed, so any shift includes what the moments themselves do."]}, "run_times": {"this_property": ["VASP, r²SCAN ground state with its core levels, 2 runs: 14 s (1 atom, 23×23×23 k-mesh) and 5.4 min (10 atoms, 504 k-points, spin-polarised) on 16 vCPUs (AMD EPYC).", "VASP, r²SCAN ΔSCF core-level binding energy from a ground state and a core-hole run, 2 runs: 2.1 min (27 atoms, 4×4×4 k-mesh) and 29 min (40 atoms, 32 k-points, spin-polarised) on 16 vCPUs (AMD EPYC).", "Together these used 9.8 vCPU-hours.", "Its runs, timed or not, include those on its reference."]}}